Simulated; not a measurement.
{"formula": "IrPdGe2", "space_group": "Pmc2_1", "property": "plasma frequency and Fermi velocity", "method": {"name": "r²SCAN", "program": "The DFT code and BoltzTraP2 26.3.1", "known_error": "In our tests on 28 metals, its plasma frequencies missed the measured ones by 13% in the median and were mostly too high, most of all in the magnets Fe and FeSn, at 1.7 and 2.6 times the measured."}, "notes": ["BoltzTraP2 interpolated the bands from 690 irreducible k-points. The sums over the Fermi surface are at 300 K, without spin–orbit coupling. The plasma frequency is Drude's, unscreened. All electrons are taken to have one mean free path λ, which isn't calculated. Correlations that make electrons heavier are left out."], "structure": {"cell": {"a": 3.631, "b": 6.266, "c": 5.573}, "sites": [["Ir", "2a", 0, 0.0469, 0], ["Pd", "2b", 0.5, 0.4448, 0.0007], ["Ge", "2a", 0, 0.3246, 0.3134], ["Ge", "2b", 0.5, 0.1599, 0.6926]], "relaxed_in": "r²SCAN", "starting_structure": "a calculated one from the Open Quantum Materials Database"}, "values": {"plasma_frequency_eV": 3.67, "rms_fermi_velocity_1e5_m_per_s": 7.24, "resistivity_times_mean_free_path_1e-16_ohm_m2": 27.1, "lowest_plasma_frequency_eV": 2.58, "highest_plasma_frequency_eV": 5.02, "resistivity_times_mean_free_path_along_best_axis_1e-16_ohm_m2": 14.5, "resistivity_times_mean_free_path_along_worst_axis_1e-16_ohm_m2": 52.9}, "ground_state": {"method": "r²SCAN", "program": "dft", "energy_above_hull_meV_per_atom": 0, "magnetic_order": "none"}, "notes_on_the_results": {"notes": ["The plasma frequency is 5.02 eV along a, 2.93 along c and 2.58 along b, with a root mean square of 3.67. On their own k-mesh, these sums have 0.16 states per eV and atom at the Fermi level.", "The resistivity times λ is 14.5 × 10⁻¹⁶ Ω m² along a, 43.2 along c and 52.9 along b, with a harmonic mean of 27.1."]}, "run_times": {"this_property": ["r²SCAN single point with band energies (8 atoms, 360 k-points, bands at 105 k-points): 30 s on 4 vCPUs (AMD EPYC).", "r²SCAN single point with band energies, 4 runs (8 atoms, 360 k-points): from 18 s (bands at 270 k-points) to 27 s (bands at 690 k-points) on 16 vCPUs, summing to 86 s.", "BoltzTraP2, band interpolation and Boltzmann transport, 3 runs (8 atoms, 5 bands): from 4 s (105 irreducible k-points) to 7 s (690 irreducible k-points) on 4 vCPUs (AMD EPYC), summing to 16 s.", "Together these used 26 vCPU-minutes."]}}